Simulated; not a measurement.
{"formula": "LaSi", "space_group": "Pnma", "property": "relaxed structure and ground state", "method": {"name": "AM05", "program": "VASP 6.6.1", "in_general": "The crystal is relaxed with density functional theory in VASP, a plane-wave PAW code, using AM05, a GGA functional, with spin. DFT starts from a learned potential's guess (PET-MAD or PET-OMat) where that lies near the starting structure, and from the starting structure too where the guess goes far. A few collinear magnetic orders are tried wherever a moment survives, and the relaxation keeps the starting symmetry unless such an order lowers it. All this is at 0 K, for perfectly ordered crystals, without zero-point energy, spin–orbit coupling, a Hubbard U or long-range dispersion forces. VASP gives the energies, forces and stresses, and our own optimiser moves the atoms and the cell, with the stress corrected for the finite cutoff."}, "structure": {"cell": {"a": 8.351, "b": 3.961, "c": 5.984}, "sites": [["La", "4c", 0.1796, 0.25, 0.1131], ["Si", "4c", 0.033, 0.25, 0.6165]], "relaxed_in": "AM05", "starting_structure": "a measured one from the Crystallography Open Database", "before_relaxation": {"space_group": "Pnma", "cell": {"a": 8.38, "b": 3.99, "c": 6.02}, "sites": [["La", "4c", 0.1801, 0.25, 0.1136], ["Si", "4c", 0.0303, 0.25, 0.6087]]}}, "values": {"volume_Å3_per_atom": 24.74, "density_g_per_cm3": 5.6, "formation_energy_eV_per_atom": -0.781, "band_gap_eV": 0.0, "magnetic_order": "none"}, "measured": ["Measured at an unlisted temperature: a = 8.380 Å, b = 3.990 Å and c = 6.020 Å (Raman and Steinfink, Acta Crystallographica 22, 688, 1967; COD 2310388). The relaxed volume is 1.7% smaller. In the measured cell, the relaxed fractional coordinates put every atom within 0.06 Å of its measured place."], "notes_on_the_results": {"notes": ["Relaxed LaSi: space group Pnma, 8 atoms in the primitive cell, 24.74 Å³ per atom, 5.60 g/cm³", "Neighbours: La has 7 Si at 3.11 to 3.26 Å and 8 La (4 at 3.78, 2 at 3.84 and 2 at 3.96 Å). Si has 2 Si at 2.48 Å (106° apart) and 7 La at 3.11 to 3.26 Å.", "Formation energy: −0.781 eV per atom, from double hcp La (space group P6_3/mmc) and Si (space group Fd-3m).", "Magnetism: no moments. No lower state came from starting with parallel spins.", "Band gap (AM05): none, so it is a metal. The density of states at the Fermi level, averaged over about 0.1 eV, is 0.89 per eV per atom."]}, "run_times": {"this_calculation": ["VASP, AM05 single point, 4 runs (8 atoms): from 21 s (120 k-points, light settings) to 74 s (120 k-points, spin-polarised, light settings) on 16 vCPUs, summing to 2.7 min.", "The learned potential PET-OMat, finite-difference Hessian to precondition DFT's relaxation, 2 runs (8 atoms): 9 to 10 s each on 4 vCPUs (AMD EPYC).", "VASP, AM05 relaxation, 2 runs (8 atoms, 4 steps): 90 s (96 k-points) and 2.5 min (240 k-points) on 16 vCPUs (AMD EPYC).", "VASP, AM05 single point with band energies (8 atoms, 240 k-points, bands at 138 k-points): 2.6 min on 16 vCPUs (AMD EPYC).", "Together these used 2.5 vCPU-hours."]}}